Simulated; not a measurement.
{"formula": "HfTiZn2In", "space_group": "Amm2", "property": "electric field gradients and quadrupole couplings", "method": {"name": "r²SCAN", "program": "dft", "known_error": "In our tests on 74 crystals, 83 quadrupole couplings of various elements lay typically 10% from the measured ones, and within 25% four times in five, though small ones can be far off."}, "notes": ["The gradients are for atoms at rest. Vzz is the tensor's principal value of largest size. A coupling is the size of eQVzz/h, for the isotope's tabulated quadrupole moment Q (Stone, IAEA, INDC(NDS)-0833, 2021). A site's number counts its element's sites in the structure's order.", "Spin–orbit coupling is left out, which can move the gradients at and beside Hf and In. In our tests it moved some heavy elements' by next to nothing, and Bi's in Bi₂Se₃ by over half."], "caution": "Some of these results are doubtful; see the notes after them.", "structure": {"cell": {"a": 3.079, "b": 4.237, "c": 13.39}, "sites": [["Hf", "2a", 0, 0, 0], ["Ti", "2a", 0, 0, 0.2414], ["Zn", "2b", 0.5, 0, 0.4143], ["Zn", "2b", 0.5, 0, 0.8206], ["In", "2b", 0.5, 0, 0.6233]], "relaxed_in": "r²SCAN", "starting_structure": "a calculated one from the Open Quantum Materials Database"}, "values": {"sites": {"Hf": {"Vzz_1e21_V_per_m2": -22.3, "asymmetry": 0.29, "isotope": "177Hf", "quadrupole_coupling_size_MHz": 1814, "highest_NQR_line_MHz": 385}, "Ti": {"Vzz_1e21_V_per_m2": -3.98, "asymmetry": 0.57, "isotope": "49Ti", "quadrupole_coupling_size_MHz": 23.8, "highest_NQR_line_MHz": 4.93}, "Zn1": {"Vzz_1e21_V_per_m2": -3.56, "asymmetry": 0.6, "isotope": "67Zn", "quadrupole_coupling_size_MHz": 10.5, "highest_NQR_line_MHz": 2.97}, "Zn2": {"Vzz_1e21_V_per_m2": 3.42, "asymmetry": 0.49, "isotope": "67Zn", "quadrupole_coupling_size_MHz": 10.1, "highest_NQR_line_MHz": 2.9}, "In": {"Vzz_1e21_V_per_m2": 9.63, "asymmetry": 0.85, "Vzz_axis": "along a", "isotope": "115In", "quadrupole_coupling_size_MHz": 180, "highest_NQR_line_MHz": 28.1}}}, "ground_state": {"method": "r²SCAN", "program": "dft", "energy_above_hull_meV_per_atom": 33, "magnetic_order": "none"}, "notes_on_the_results": {"notes": ["By Löwdin's projections, In's p orbital along the axis of Vzz holds 0.79 electrons, and the two across it 1.03 each on average. These counts move charge from anions to cations, so they compare only between sites with like neighbours, and to about 0.03 electron. In our tests such counts followed large changes of a gradient, but not always those of about 10%.", "At Hf, Ti, Zn1 and Zn2, a coarser mesh of k-points may change the gradient by up to a quarter, or by 0.04 × 10²¹ V/m² where it is small.", "Where the asymmetry is near 1, Vzz's sign and axis say little."]}, "run_times": {"this_property": ["r²SCAN single point with electric field gradients (5 atoms, 4,480 k-points): 46 s on 16 vCPUs (Intel Xeon).", "r²SCAN single point with electric field gradients (5 atoms, 2,100 k-points): 74 s on 4 vCPUs (Intel Xeon).", "r²SCAN single point (5 atoms, 960 k-points): 74 s on 4 vCPUs (Intel Xeon).", "Together these used 22 vCPU-minutes."]}}